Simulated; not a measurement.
{"series": "Al on W's site in different crystals", "what_changes": "the host, in order of its band gap", "about": "These values are gathered from the members' own records, and the series may have further members that aren't given here. A pair of members is compared in the methods that have both. The methods disagree on it if two put it in opposite orders, each by more than any stated margin, and it's otherwise too close to tell if one is within that margin. Signs are counted likewise. A percentage is null where the mean size is within the margin. Agreement between methods doesn't show that they're right.", "quantities": [{"quantity": "the acceptor level, at which it turns negative, in eV above the valence-band top", "methods_and_checks": ["Each member is one guest atom in a supercell at one k-point, corrected for the cell's size, and usually by a larger cell in r²SCAN, which in narrow gaps has four. With VASP its structures were searched for in PBEsol and relaxed in r²SCAN, with rVV10 where that is named. The hybrids HSE06 and DD-RSH-CAM, in our DFT code, start mainly from those and from each other's, and r²SCAN's levels are set against HSE06's band edges, so the three aren't independent. Spin–orbit coupling is left out. Where an element has several sites, members may be on different ones. A value that isn't settled is left out, and the members' own records have further doubts. On 104 measured levels r²SCAN was 14% of the gap off on average, which passed our mark. It missed on 3d metals on a site and in Ge. On 105 measured levels HSE06 was 13% of the gap off on average, which passed our mark. It missed on 3d metals on a site, on interstitials and in Ge. On 98 measured levels DD-RSH-CAM was 16% of the gap off on average, which passed our mark. It missed on 3d metals on a site, on interstitials, in Ge, on single acceptors, on interstitial hydrogen and on 3d metals. The tests of the method as it's run here weren't blind: the calculation, and our rules for which values count, were refined after results on those cases had been seen, though nothing was fitted to them. In earlier blind tests against measurement, all three passed our mark on hydrogen and missed it on single donors, and r²SCAN passed it on 3d metals and missed it on single acceptors. A level in the gap is never negative, so the tally of signs says nothing here."], "members": [{"member": "WSe2 (P6_3/mmc)", "r²SCAN+rVV10": 0.53, "HSE06": 0.48, "DD-RSH-CAM": 0.5}, {"member": "WS2 (P6_3/mmc)", "r²SCAN+rVV10": 0.33, "HSE06": 0.25, "DD-RSH-CAM": 0.29}], "agreement": {"margin": 0.05, "all methods": {"on_each_member's_sign": {"agree": 2, "disagree": 0}, "on_each_pair's_order": {"agree": 1, "disagree": 0}}, "HSE06 against r²SCAN+rVV10": {"on_each_member's_sign": {"agree": 2, "disagree": 0}, "on_each_pair's_order": {"agree": 1, "disagree": 0}, "mean_difference": -0.065, "mean_absolute_difference_as_percent_of_the_mean_size": 15.1, "mean_absolute_difference_in_changes_between_members_as_percent_of_their_mean_size": 15.0}, "DD-RSH-CAM against r²SCAN+rVV10": {"on_each_member's_sign": {"agree": 2, "disagree": 0}, "on_each_pair's_order": {"agree": 1, "disagree": 0}, "mean_difference": -0.035, "mean_absolute_difference_as_percent_of_the_mean_size": 8.1, "mean_absolute_difference_in_changes_between_members_as_percent_of_their_mean_size": 5.0}}}, {"quantity": "formation energy from the elements at 0 K, with the Fermi level in mid-gap, in eV", "methods_and_checks": ["The guest comes from its element at 0 K, and any atom that it replaces returns to its own, so no compound limits their chemical potentials. The Fermi level is in the middle of HSE06's gap, and each method has its own lowest charge there. The elements have r²SCAN's structures and magnetic orders in each method, but for weak moments and moves worth under 0.05 eV, and any change that r²SCAN found in a larger supercell is added in each. Unless it's noted otherwise, the r²SCAN and rev-vdW-DF2 values are VASP's, shifted by our DFT code's difference from it on single points in r²SCAN. The HSE06 value comes from the same code and supercells as its levels, with no dispersion forces. The rev-vdW-DF2 value comes from single points in VASP on r²SCAN's structures and spins, at each charge within 0.5 eV of the lowest in r²SCAN. HSE06's and rev-vdW-DF2's formation energies haven't been checked against measurements."], "members": [{"member": "WSe2 (P6_3/mmc)", "note": "HSE06's value rests on elemental W, and a hybrid is poorly suited to a metal with partly filled d bands.", "r²SCAN+rVV10": 2.17, "HSE06": 2.26, "rev-vdW-DF2": 2.19}, {"member": "WS2 (P6_3/mmc)", "note": "The charge in mid-gap is −1 in r²SCAN+rVV10, −2 in HSE06, −1 in rev-vdW-DF2. HSE06's value rests on elemental W, and a hybrid is poorly suited to a metal with partly filled d bands.", "r²SCAN+rVV10": 2.54, "HSE06": 2.53, "rev-vdW-DF2": 2.48}], "agreement": {"margin": 0.1, "all methods": {"on_each_member's_sign": {"agree": 2, "disagree": 0}, "on_each_pair's_order": {"agree": 1, "disagree": 0}}, "HSE06 against r²SCAN+rVV10": {"on_each_member's_sign": {"agree": 2, "disagree": 0}, "on_each_pair's_order": {"agree": 1, "disagree": 0}, "mean_difference": 0.04, "mean_absolute_difference_as_percent_of_the_mean_size": 2.1, "mean_absolute_difference_in_changes_between_members_as_percent_of_their_mean_size": 27.0}, "rev-vdW-DF2 against r²SCAN+rVV10": {"on_each_member's_sign": {"agree": 2, "disagree": 0}, "on_each_pair's_order": {"agree": 1, "disagree": 0}, "mean_difference": -0.02, "mean_absolute_difference_as_percent_of_the_mean_size": 1.7, "mean_absolute_difference_in_changes_between_members_as_percent_of_their_mean_size": 21.6}}}]}